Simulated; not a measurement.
{"material": "amorphous SiO₂/largely crystalline HfO₂ with an oxide layer of 75% Pm and 25% Sn", "family": "dipole layers between amorphous silica and largely crystalline hafnia", "design": {"dopant": "Sn", "codopant": "Pm", "share": 75}, "added_cations_1e14_per_cm2": {"Pm": 5.44, "Sn": 1.81}, "method": "Learned potentials made this structure. NEP89 quenched the two films, and PET-MAD relaxed them, and then, with every mass set to 25 u, melted the middle of the stack at 5000 K, held it at 3200 K for 4.5 ps, cooled it to 1400 K in 9 ps and then to 100 K, and relaxed it. r²SCAN in our DFT code at 500 eV (PAW, Γ point, dipole correction) then relaxed it for up to 12 steps, towards 0.12 eV/Å. Atoms tagged 0 stayed where the potentials put them, and those tagged 2 moved as one body. The undoped stacks' and crystalline oxides' values were calculated beforehand in our DFT code, with the same PAW files. A threshold shift is the vacuum step of a blank, which is the same stack with a layer of HfO₂, less this stack's. The learned potential is poor for open 4f shells, so it melted La in place of Pm, and only the DFT relaxation tells the two apart. There Pm is trivalent, with its 4f electrons held in the core, so their levels are left out of the gap.", "check_against_measurements": "This method missed its check: for six elements, differences between mean shifts were 0.32 V off, where 0.25 was allowed and predicting no change gives 0.44. That supports a large change's direction, and not its size. The other quantities are unchecked. No measured shift was compared for Pm. No measured shift was compared for Sn.", "limits": "There is no silicon channel, gate metal or fixed charge, and the layer was put at the interface by hand. The potentials have no explicit long-range electrostatics. PET-MAD's energies favour large dipoles more than r²SCAN's do, so it probably exaggerates differences between layers. The slab's free faces can set its gap. The melt's height is fixed by an assumed volume for each oxide, which the added thickness mostly repeats.", "note": "This is one small glass. Its step scatters from glass to glass by 0.6 to 1.2 V, depending on the layer, so only the mean of many is a prediction. A state's shares are as our DFT code divides it among the atoms, and another division would give other shares.", "caution": "Some of these results are doubtful; see the notes after them.", "zero_of_the_shifts": "The blank only adds HfO₂ to HfO₂, which should shift nothing, yet its vacuum step lies 0.26 ± 0.05 V from that of the stack with no layer, for an unknown cause. So the zero of these shifts is unsure by about that much, and those from the blank were mostly more negative than the measured ones.", "threshold_shift_of_all_cells_V": {"mean": -0.425, "standard_error": 0.08, "cells": 123, "mean_from_the_stack_with_no_layer": -0.168}, "r2SCAN": {"vacuum_step_hafnia_less_silica_eV": -1.2, "slab_gap_eV": 3.357, "highest_filled_state_shares": {"O": 0.96, "Si": 0.02, "Hf": 0.0, "Pm": 0.02, "Sn": 0.0}, "lowest_empty_state_shares": {"O": 0.53, "Si": 0.02, "Hf": 0.06, "Pm": 0.06, "Sn": 0.33}, "threshold_shift_V": -0.218, "largest_force_left_eV_per_angstrom": 0.36, "dopants": {"Pm": {"effective_coordination_number": 5.93, "oxygen_bond_angstrom": 2.403, "share_of_its_oxygens_on_Si": 0.6, "share_of_its_oxygens_on_Hf": 0.47}, "Sn": {"effective_coordination_number": 5.74, "oxygen_bond_angstrom": 2.069, "share_of_its_oxygens_on_Si": 0.45, "share_of_its_oxygens_on_Hf": 0.36}}, "Si_O_Si_bridges": 40, "oxygens_on_one_Si": 17, "O_O_bonds": 0}, "structure_from_the_learned_potentials": {"cell_angstrom": [10.5, 10.5, 29.0], "elements": "O O O O O O Si O O O O O Si Si O O Si O O Si O O Si Si O O O Si O Si Si O O O O O Si O O O Si O O Si Si Si O Si Si Si Si Si O O Si Si O O O O O Si O O Si O O O O O O O Hf O Hf Hf O Hf Hf Hf O Hf O O O O O O O Hf Hf O Hf Hf O O O O Hf O O O Hf O O O O Hf O O O O O Hf O O O Hf Hf Hf O Hf O O O Hf Hf O O O O O O O O O O Hf Hf O O O Hf O O O O O O Pm Sn Pm O O O O Pm O O O Sn Pm Pm O Pm", "tags": "110111010000111101000011111101010110011010100010111110011111100110000001211121212222122121212111212211212112111221112111122221221122122221211122111111111111111111111", "positions_angstrom": [[9.522, 3.318, 11.082], [3.668, 9.852, 13.289], [5.738, 10.232, 6.143], [3.234, 5.356, 13.1], [7.728, 9.65, 12.281], [5.614, 1.272, 12.938], [6.43, 6.566, 7.371], [1.042, 4.211, 12.422], [1.25, 0.537, 7.256], [0.655, 1.933, 5.136], [3.642, 8.702, 6.581], [6.142, 5.999, 8.893], [6.268, 3.142, 16.775], [6.582, 6.106, 10.427], [10.063, 1.296, 8.931], [8.022, 8.393, 16.112], [0.728, 7.141, 7.772], [4.929, 1.636, 10.167], [9.621, 7.134, 5.226], [8.644, 1.46, 8.11], [10.139, 5.967, 7.53], [3.02, 0.403, 5.463], [4.744, 4.939, 12.547], [0.294, 8.303, 12.677], [1.089, 6.86, 12.891], [7.552, 4.827, 10.595], [6.457, 9.57, 17.753], [1.862, 5.578, 12.228], [0.461, 9.756, 5.03], [6.533, 9.034, 16.164], [0.999, 1.764, 8.293], [2.365, 5.738, 10.684], [2.16, 6.698, 7.12], [1.279, 7.537, 9.277], [7.11, 2.422, 11.465], [4.944, 6.432, 6.657], [1.363, 0.512, 5.64], [7.887, 2.61, 9.007], [9.651, 8.01, 11.598], [7.773, 0.113, 7.884], [3.618, 0.963, 9.476], [8.379, 9.39, 5.714], [4.284, 10.242, 16.367], [7.14, 9.61, 6.771], [4.124, 10.233, 6.52], [3.674, 7.267, 7.292], [5.316, 5.96, 11.439], [10.28, 2.947, 6.12], [2.727, 7.181, 9.987], [8.058, 8.099, 12.024], [2.95, 9.485, 11.906], [8.045, 3.314, 10.459], [9.308, 3.811, 13.803], [0.056, 8.493, 7.177], [9.87, 8.713, 5.724], [5.49, 2.168, 11.599], [1.341, 9.492, 12.242], [3.211, 8.012, 11.288], [5.516, 4.806, 13.924], [5.156, 2.341, 15.831], [10.186, 8.926, 14.037], [9.252, 5.818, 6.173], [8.962, 2.128, 6.658], [6.545, 10.305, 15.108], [10.228, 3.269, 12.553], [9.746, 4.379, 5.53], [3.961, 7.389, 8.887], [6.796, 8.162, 7.434], [7.65, 5.815, 6.579], [4.055, 0.388, 8.014], [0.745, 3.134, 7.436], [2.297, 1.917, 9.247], [5.111, 6.556, 22.439], [0.071, 1.631, 18.315], [4.881, 0.341, 18.45], [9.705, 3.513, 15.772], [5.11, 2.672, 23.913], [6.844, 8.188, 19.786], [3.361, 3.968, 23.543], [1.56, 0.296, 18.802], [1.611, 2.672, 23.915], [6.862, 9.219, 23.54], [10.361, 0.189, 22.154], [6.861, 2.718, 21.958], [10.437, 1.7, 12.858], [5.113, 7.924, 23.911], [5.111, 10.364, 23.965], [1.859, 9.06, 15.674], [3.359, 2.717, 21.958], [1.527, 5.522, 18.465], [3.361, 9.218, 23.54], [1.516, 9.35, 20.228], [6.859, 3.968, 23.543], [10.338, 2.948, 19.842], [7.027, 4.17, 18.252], [1.14, 3.528, 15.662], [3.361, 0.19, 22.151], [5.123, 4.077, 20.01], [8.609, 6.554, 22.441], [10.364, 7.968, 21.954], [5.143, 9.388, 19.923], [8.527, 1.605, 20.15], [10.361, 9.216, 23.542], [1.601, 1.572, 20.376], [3.362, 5.44, 22.154], [9.02, 5.481, 16.359], [3.218, 1.604, 18.365], [1.61, 6.554, 22.438], [5.382, 7.874, 15.833], [0.11, 9.482, 18.032], [8.646, 4.143, 20.11], [8.611, 7.923, 23.912], [8.61, 10.365, 23.97], [6.898, 2.872, 19.877], [1.57, 4.071, 20.05], [3.982, 7.155, 18.17], [10.362, 2.716, 21.961], [8.644, 5.524, 18.593], [10.26, 8.293, 19.808], [3.321, 3.024, 19.843], [8.597, 6.844, 20.3], [5.112, 1.305, 22.44], [3.362, 7.967, 21.956], [1.611, 5.114, 23.966], [5.11, 5.114, 23.967], [5.193, 5.493, 18.564], [1.611, 1.304, 22.442], [8.612, 2.673, 23.915], [4.607, 3.49, 11.839], [5.123, 1.538, 20.243], [8.607, 5.114, 23.969], [6.86, 5.44, 22.153], [1.784, 6.781, 20.091], [6.864, 7.968, 21.955], [1.61, 7.922, 23.909], [6.863, 0.192, 22.152], [1.612, 10.363, 23.968], [3.4, 8.173, 19.9], [10.36, 3.968, 23.544], [10.279, 6.856, 18.379], [5.108, 6.812, 20.333], [8.513, 9.316, 19.647], [8.613, 1.305, 22.444], [10.359, 5.44, 22.155], [6.366, 1.873, 18.003], [3.303, 4.486, 18.262], [9.615, 1.36, 15.627], [5.398, 4.63, 16.655], [3.158, 10.416, 10.603], [1.171, 0.558, 14.489], [3.43, 8.289, 16.548], [3.339, 3.944, 15.406], [7.292, 7.513, 10.698], [10.35, 4.284, 18.183], [1.993, 6.506, 16.686], [6.899, 6.745, 18.341], [8.692, 0.401, 17.721], [3.142, 9.514, 18.339], [3.042, 1.831, 14.423], [7.751, 7.122, 13.271], [4.666, 0.689, 14.623], [7.08, 6.046, 15.073], [10.423, 7.69, 16.05], [7.641, 3.121, 15.954], [8.088, 0.879, 13.523]]}, "structure_after_r2SCAN": {"cell_angstrom": [10.5, 10.5, 29.0], "elements": "O O O O O O Si O O O O O Si Si O O Si O O Si O O Si Si O O O Si O Si Si O O O O O Si O O O Si O O Si Si Si O Si Si Si Si Si O O Si Si O O O O O Si O O Si O O O O O O O Hf O Hf Hf O Hf Hf Hf O Hf O O O O O O O Hf Hf O Hf Hf O O O O Hf O O O Hf O O O O Hf O O O O O Hf O O O Hf Hf Hf O Hf O O O Hf Hf O O O O O O O O O O Hf Hf O O O Hf O O O O O O Pm Sn Pm O O O O Pm O O O Sn Pm Pm O Pm", "tags": "110111010000111101000011111101010110011010100010111110011111100110000001211121212222122121212111212211212112111221112111122221221122122221211122111111111111111111111", "positions_angstrom": [[9.483, 3.288, 10.973], [3.499, 9.784, 13.143], [5.738, 10.232, 6.143], [3.179, 5.166, 13.032], [7.763, 9.606, 12.354], [5.542, 1.219, 12.95], [6.43, 6.566, 7.371], [1.117, 3.903, 12.251], [1.25, 0.537, 7.256], [0.655, 1.933, 5.136], [3.642, 8.702, 6.581], [6.142, 5.999, 8.893], [6.21, 2.81, 16.522], [6.514, 6.087, 10.439], [10.058, 1.302, 8.926], [7.978, 8.227, 15.956], [0.728, 7.141, 7.772], [4.892, 1.395, 10.219], [9.621, 7.134, 5.226], [8.644, 1.46, 8.11], [10.139, 5.967, 7.53], [3.02, 0.403, 5.463], [4.69, 4.794, 12.44], [0.196, 8.017, 12.498], [0.989, 6.578, 12.661], [7.471, 4.794, 10.633], [6.313, 9.165, 17.554], [1.845, 5.325, 12.074], [0.461, 9.756, 5.03], [6.448, 8.798, 15.911], [0.999, 1.764, 8.293], [2.4, 5.558, 10.554], [2.16, 6.698, 7.12], [1.273, 7.468, 9.294], [7.075, 2.353, 11.461], [4.944, 6.432, 6.657], [1.363, 0.512, 5.64], [7.831, 2.592, 8.984], [9.508, 7.823, 11.458], [7.773, 0.113, 7.884], [3.559, 0.868, 9.469], [8.379, 9.39, 5.714], [4.206, 9.891, 16.151], [7.14, 9.61, 6.771], [4.124, 10.233, 6.52], [3.674, 7.267, 7.292], [5.201, 5.876, 11.373], [10.28, 2.947, 6.12], [2.732, 7.053, 9.95], [7.961, 8.05, 12.026], [2.835, 9.322, 11.763], [7.976, 3.288, 10.441], [9.422, 3.579, 13.691], [0.056, 8.493, 7.177], [9.87, 8.713, 5.724], [5.456, 2.056, 11.577], [1.226, 9.243, 12.084], [3.2, 7.833, 11.286], [5.508, 4.574, 13.769], [4.968, 2.098, 15.692], [10.148, 8.581, 13.896], [9.252, 5.818, 6.173], [8.962, 2.128, 6.658], [6.482, 10.167, 14.997], [10.24, 3.037, 12.385], [9.746, 4.379, 5.53], [3.961, 7.389, 8.887], [6.796, 8.162, 7.434], [7.65, 5.815, 6.579], [4.055, 0.388, 8.014], [0.745, 3.134, 7.436], [2.292, 1.896, 9.259], [4.916, 6.076, 22.105], [-0.144, 1.104, 18.036], [4.732, -0.095, 18.222], [9.621, 3.234, 15.668], [4.915, 2.192, 23.578], [6.65, 7.772, 19.456], [3.165, 3.488, 23.208], [1.382, -0.169, 18.492], [1.416, 2.193, 23.581], [6.667, 8.739, 23.206], [10.166, -0.29, 21.82], [6.665, 2.239, 21.624], [10.343, 1.449, 12.607], [4.918, 7.444, 23.576], [4.915, 9.885, 23.63], [1.722, 8.88, 15.498], [3.163, 2.238, 21.623], [1.255, 4.899, 17.815], [3.166, 8.739, 23.206], [1.32, 8.9, 19.919], [6.663, 3.488, 23.208], [10.087, 2.442, 19.52], [6.853, 3.706, 17.926], [1.074, 3.818, 15.959], [3.166, -0.289, 21.816], [4.923, 3.618, 19.659], [8.413, 6.075, 22.106], [10.169, 7.489, 21.62], [4.96, 8.934, 19.667], [8.324, 1.112, 19.816], [10.166, 8.736, 23.207], [1.405, 1.131, 20.055], [3.167, 4.961, 21.819], [8.778, 5.15, 16.087], [3.033, 1.16, 18.08], [1.415, 6.075, 22.104], [5.342, 7.639, 15.482], [-0.069, 8.967, 17.71], [8.401, 3.682, 19.855], [8.416, 7.444, 23.577], [8.415, 9.885, 23.635], [6.701, 2.413, 19.562], [1.325, 3.605, 19.496], [3.978, 6.814, 17.798], [10.166, 2.236, 21.626], [8.426, 5.096, 18.316], [10.142, 7.751, 19.467], [3.111, 2.597, 19.495], [8.44, 6.384, 19.98], [4.917, 0.825, 22.105], [3.167, 7.488, 21.621], [1.415, 4.634, 23.631], [4.915, 4.635, 23.633], [5.003, 5.092, 18.243], [1.415, 0.825, 22.108], [8.417, 2.194, 23.581], [4.537, 3.373, 11.676], [4.939, 1.095, 19.94], [8.412, 4.634, 23.634], [6.664, 4.961, 21.818], [1.615, 6.312, 19.639], [6.669, 7.489, 21.62], [1.415, 7.443, 23.575], [6.668, -0.287, 21.818], [1.416, 9.884, 23.633], [3.186, 7.655, 19.557], [10.164, 3.489, 23.21], [10.121, 6.305, 18.023], [4.917, 6.337, 20.01], [8.377, 8.826, 19.321], [8.417, 0.826, 22.109], [10.163, 4.961, 21.82], [6.282, 1.409, 17.706], [3.176, 4.087, 17.834], [9.67, 1.112, 15.339], [5.347, 4.359, 16.323], [2.99, 10.226, 10.444], [1.016, 0.178, 14.156], [3.294, 7.975, 16.264], [3.306, 3.698, 15.235], [7.098, 7.546, 10.722], [9.904, 3.684, 17.836], [1.903, 6.343, 16.366], [6.74, 6.316, 18.014], [8.518, -0.132, 17.535], [2.985, 9.076, 18.067], [2.779, 1.615, 14.444], [7.662, 7.001, 13.215], [4.487, 0.498, 14.516], [6.929, 5.884, 14.937], [10.317, 7.47, 15.864], [7.553, 2.67, 15.63], [7.959, 0.911, 13.534]]}, "notes_on_the_results": {"known_limit": "Where our DFT code holds a lanthanide's 4f shell in the core, it uses pslibrary's PAW files with an added f projector. That projector was set by agreement with VASP, so a repeat in VASP isn't wholly independent. "}, "run_times": ["melt and quench of 2 cells with the learned potential PET-MAD, 64 runs (165 atoms): 2,199 to 6,314 s each on 4 vCPUs (AMD EPYC, Intel Xeon).", "r²SCAN relaxation in our DFT code, 126 runs (165 atoms): 157 to 1,215 s each on 16 vCPUs (AMD EPYC, Intel Xeon).", "HSE06 single point in our DFT code, 4 runs (165 atoms): 413 to 1,012 s each on 16 vCPUs (AMD EPYC, Intel Xeon)."]}